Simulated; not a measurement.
{"material": "AgMg(110) on MoB(112) (α-MoB structure)", "family": "metal films on borides", "design": {"metal": "AgMg(110)", "substrate": "MoB(112)"}, "interface": "AgMg(110) on MoB(112) (α-MoB structure)", "metal_structure": "caesium chloride", "model": "A clean film on a clean face, at 0 K. It is strained to a common cell with at least six of its atoms to a layer, and never to a smaller one or a multiple of that, even where the two lattices match, so it usually meets the face at many different sites. The work of adhesion is the work to part them, or twice the metal's surface energy if that is less. The contact angle follows from it by the Young–Dupré equation.", "method": "r²SCAN+rVV10 with PAW at 450 eV, in the DFT code. The learned potential PET-MAD searched for the face's reconstruction and the film's placing, and DFT relaxed the lowest that it found, with the ceramic's lower half held and the film's outer layers rigid. There is no dipole correction. Each material's crystal and surface energy, and an insulator's band edges, were calculated once beforehand, and aren't among this design's timed runs.", "check_against_measurements": {"summary": "The work of adhesion was compared with published wetting, mostly read at second hand (Samsonov 1973, Passerone 2006 and 2007, and others). Nearly all is of liquid drops, whose works were divided by 0.78, the median ratio of the liquids' measured tensions to the calculated surface energies. On 18 pairs, changes were 1.21 J/m² off, against 1.36 for predicting none. All 18 were calculated to wet fully, though 13 were measured at over 90°, perhaps on oxidised faces. Each value is then twice the metal's surface energy, whatever the substrate. With one disputed pair, Cu on TiB₂, the method is no better than predicting no change. The height is unchecked. Those pairs are all on TiB₂, ZrB₂ and HfB₂, so the other borides are unchecked, as are films of Sb, Bi and compounds.", "properties": {"work of adhesion": {"bar": "missed, with an error in a change of 1.21 J/m² where at most 0.45 was allowed, and 55% of signs right where 80% were needed", "least_change_taken_as_resolved": "1.3 J/m²"}}}, "warnings": ["The film is perfectly ordered, and none of its elements is let gather at a face. Its contact angle is only formal."], "work_of_adhesion_J_per_m2": 2.18, "work_to_part_J_per_m2": 2.5, "work_to_part_before_sides_relax_J_per_m2": 2.82, "work_to_part_by_PET_MAD_J_per_m2": 2.18, "given_back_as_sides_relax_J_per_m2": {"film": 0.19, "ceramic": 0.13}, "contact_angle_degrees": 0, "metal_surface_energy_J_per_m2": 1.09, "ceramic_surface_energy_mean_of_both_faces_J_per_m2": 3.06, "first_layer_above_highest_ceramic_atom_angstrom": 1.96, "first_layer_to_nearest_ceramic_atom": {"Ag–B": {"least_angstrom": 2.2, "mean_angstrom": 2.44, "film_atoms": 5, "film_atoms_near_the_least": 4, "near_means_within_angstrom": 0.35}, "Ag–Mo": {"least_angstrom": 2.82, "mean_angstrom": 2.94, "film_atoms": 5, "film_atoms_near_the_least": 5, "near_means_within_angstrom": 0.35}, "Mg–B": {"least_angstrom": 2.43, "mean_angstrom": 2.63, "film_atoms": 5, "film_atoms_near_the_least": 4, "near_means_within_angstrom": 0.35}, "Mg–Mo": {"least_angstrom": 2.69, "mean_angstrom": 2.81, "film_atoms": 5, "film_atoms_near_the_least": 5, "near_means_within_angstrom": 0.35}}, "in_the_top_angstrom_of_a_cell_of_the_bare_face": "4 B and 4 Mo", "area_angstrom2": 77.0, "film_principal_strains": [0.0642, -0.0536], "angle_as_laid_between_film_shortest_in_plane_bond_and_face_shortest_repeat_degrees": 38.5, "k_mesh": [6, 2, 1], "crystals": ["MoB is indexed in I41/amd, with a = 3.111 Å, c = 16.931 Å, as DFT relaxed it. It started from the Crystallography Open Database's entry 9008953, which PET-MAD relaxed first.", "AgMg is indexed in Pm-3m, with a = 3.288 Å, as DFT relaxed it. It started from the Crystallography Open Database's entry 1509456, which PET-MAD relaxed first."], "structure_relaxed_by_PET_MAD": {"cell_angstrom": [[4.4, 0.0, 0.0], [0.0, 17.493, 0.0], [0.0, 0.0, 27.111]], "elements": ["B", "B", "B", "B", "Mo", "Mo", "Mo", "Mo", "Mo", "Mo", "Mo", "Mo", "B", "B", "B", "B", "B", "B", "B", "B", "Mo", "Mo", "Mo", "Mo", "Mo", "Mo", "Mo", "Mo", "B", "B", "B", "B", "B", "B", "B", "B", "Mo", "Mo", "Mo", "Mo", "Mo", "Mo", "Mo", "Mo", "B", "B", "B", "B", "B", "B", "B", "B", "Mo", "Mo", "Mo", "Mo", "Mo", "Mo", "Mo", "Mo", "B", "B", "B", "B", "Mg", "Mg", "Mg", "Mg", "Mg", "Ag", "Ag", "Ag", "Ag", "Ag", "Mg", "Mg", "Mg", "Mg", "Mg", "Ag", "Ag", "Ag", "Ag", "Ag", "Mg", "Mg", "Mg", "Mg", "Mg", "Ag", "Ag", "Ag", "Ag", "Ag", "Mg", "Mg", "Mg", "Mg", "Mg", "Ag", "Ag", "Ag", "Ag", "Ag"], "positions_angstrom": [[3.287, 6.449, 5.5], [3.287, 15.196, 5.5], [0.013, 2.076, 5.5], [0.013, 10.822, 5.5], [2.21, 2.667, 5.799], [2.21, 11.414, 5.799], [1.09, 7.04, 5.798], [1.09, 15.786, 5.798], [3.294, 0.04, 6.126], [3.294, 8.787, 6.126], [0.007, 4.414, 6.125], [0.007, 13.161, 6.125], [2.228, 5.077, 5.868], [2.228, 13.824, 5.868], [1.072, 0.704, 5.869], [1.072, 9.451, 5.869], [1.094, 5.819, 7.602], [1.094, 14.566, 7.602], [2.205, 1.445, 7.602], [2.205, 10.192, 7.602], [0.027, 2.12, 7.812], [0.027, 10.866, 7.812], [3.273, 6.493, 7.812], [3.273, 15.239, 7.812], [1.1, 8.232, 8.207], [1.1, 16.979, 8.207], [2.2, 3.859, 8.207], [2.2, 12.606, 8.207], [0.0, 4.54, 8.384], [0.0, 13.287, 8.384], [3.3, 0.167, 8.384], [3.3, 8.913, 8.384], [3.292, 5.26, 9.746], [3.303, 14.006, 9.776], [-0.016, 0.885, 9.739], [0.02, 9.636, 9.781], [2.189, 1.584, 9.912], [2.227, 10.32, 9.949], [1.093, 5.951, 9.925], [1.095, 14.698, 9.94], [3.295, 7.676, 10.334], [3.273, 16.421, 10.295], [-0.005, 3.303, 10.298], [0.041, 12.056, 10.359], [2.181, 3.985, 10.518], [2.223, 12.755, 10.559], [1.113, 8.368, 10.561], [1.085, 17.12, 10.515], [1.065, 4.686, 11.999], [1.118, 13.485, 12.043], [2.173, 0.385, 12.021], [2.233, 9.076, 12.109], [-0.037, 1.057, 11.988], [0.044, 9.786, 12.064], [3.283, 5.384, 12.007], [3.314, 14.192, 12.073], [1.101, 7.059, 12.362], [1.077, 15.936, 12.355], [2.167, 2.74, 12.346], [2.266, 11.514, 12.409], [-0.01, 3.362, 12.614], [0.08, 12.164, 12.704], [3.298, 7.756, 12.689], [3.248, 16.566, 12.549], [5.585, 4.624, 14.416], [5.401, 8.008, 14.896], [5.364, 11.112, 14.83], [5.547, 14.227, 14.498], [5.908, 18.09, 14.441], [3.26, 6.416, 14.692], [3.161, 9.57, 14.748], [3.288, 12.761, 14.888], [3.451, 16.051, 14.706], [3.711, 19.986, 14.735], [3.411, 4.282, 16.912], [3.335, 7.761, 17.104], [3.328, 11.18, 17.116], [3.383, 14.648, 17.052], [3.464, 18.158, 16.925], [5.569, 5.994, 16.938], [5.55, 9.506, 17.131], [5.537, 12.925, 17.004], [5.641, 16.375, 16.746], [5.681, 19.982, 16.81], [5.569, 4.215, 19.286], [5.569, 7.714, 19.286], [5.569, 11.213, 19.286], [5.569, 14.712, 19.286], [5.569, 18.21, 19.286], [3.369, 5.965, 19.286], [3.369, 9.464, 19.286], [3.369, 12.962, 19.286], [3.369, 16.461, 19.286], [3.369, 19.96, 19.286], [3.369, 4.215, 21.611], [3.369, 7.714, 21.611], [3.369, 11.213, 21.611], [3.369, 14.712, 21.611], [3.369, 18.21, 21.611], [5.569, 5.965, 21.611], [5.569, 9.464, 21.611], [5.569, 12.962, 21.611], [5.569, 16.461, 21.611], [5.569, 19.96, 21.611]]}, "structure_relaxed_by_DFT": {"cell_angstrom": [[4.4, 0.0, 0.0], [0.0, 17.493, 0.0], [0.0, 0.0, 27.111]], "elements": ["B", "B", "B", "B", "Mo", "Mo", "Mo", "Mo", "Mo", "Mo", "Mo", "Mo", "B", "B", "B", "B", "B", "B", "B", "B", "Mo", "Mo", "Mo", "Mo", "Mo", "Mo", "Mo", "Mo", "B", "B", "B", "B", "B", "B", "B", "B", "Mo", "Mo", "Mo", "Mo", "Mo", "Mo", "Mo", "Mo", "B", "B", "B", "B", "B", "B", "B", "B", "Mo", "Mo", "Mo", "Mo", "Mo", "Mo", "Mo", "Mo", "B", "B", "B", "B", "Mg", "Mg", "Mg", "Mg", "Mg", "Ag", "Ag", "Ag", "Ag", "Ag", "Mg", "Mg", "Mg", "Mg", "Mg", "Ag", "Ag", "Ag", "Ag", "Ag", "Mg", "Mg", "Mg", "Mg", "Mg", "Ag", "Ag", "Ag", "Ag", "Ag", "Mg", "Mg", "Mg", "Mg", "Mg", "Ag", "Ag", "Ag", "Ag", "Ag"], "positions_angstrom": [[3.287, 6.449, 5.5], [3.287, 15.196, 5.5], [0.013, 2.076, 5.5], [0.013, 10.822, 5.5], [2.21, 2.667, 5.799], [2.21, 11.414, 5.799], [1.09, 7.04, 5.798], [1.09, 15.786, 5.798], [3.294, 0.04, 6.126], [3.294, 8.787, 6.126], [0.007, 4.414, 6.125], [0.007, 13.161, 6.125], [2.228, 5.077, 5.868], [2.228, 13.824, 5.868], [1.072, 0.704, 5.869], [1.072, 9.451, 5.869], [1.094, 5.819, 7.602], [1.094, 14.566, 7.602], [2.205, 1.445, 7.602], [2.205, 10.192, 7.602], [0.027, 2.12, 7.812], [0.027, 10.866, 7.812], [3.273, 6.493, 7.812], [3.273, 15.239, 7.812], [1.1, 8.232, 8.207], [1.1, 16.979, 8.207], [2.2, 3.859, 8.207], [2.2, 12.606, 8.207], [0.0, 4.54, 8.384], [0.0, 13.287, 8.384], [3.3, 0.167, 8.384], [3.3, 8.913, 8.384], [3.287, 5.261, 9.729], [3.3, 14.007, 9.762], [-0.007, 0.888, 9.729], [0.014, 9.635, 9.763], [2.194, 1.577, 9.891], [2.22, 10.316, 9.912], [1.086, 5.944, 9.896], [1.091, 14.692, 9.91], [3.291, 7.674, 10.335], [3.271, 16.428, 10.302], [-0.002, 3.301, 10.302], [0.036, 12.054, 10.351], [2.174, 3.98, 10.501], [2.212, 12.752, 10.546], [1.115, 8.365, 10.538], [1.094, 17.118, 10.499], [1.082, 4.652, 11.981], [1.131, 13.446, 12.011], [2.169, 0.353, 11.997], [2.206, 9.046, 12.109], [-0.046, 1.04, 11.959], [0.017, 9.769, 12.025], [3.301, 5.357, 11.964], [3.333, 14.176, 12.041], [1.094, 7.032, 12.322], [1.073, 15.915, 12.328], [2.175, 2.718, 12.33], [2.267, 11.482, 12.378], [-0.006, 3.354, 12.602], [0.079, 12.144, 12.687], [3.298, 7.744, 12.666], [3.253, 16.56, 12.553], [5.617, 4.604, 14.403], [5.455, 8.046, 14.809], [5.408, 11.138, 14.807], [5.567, 14.245, 14.488], [5.883, 18.062, 14.42], [3.298, 6.419, 14.606], [3.226, 9.609, 14.764], [3.311, 12.784, 14.795], [3.44, 16.014, 14.68], [3.717, 19.95, 14.682], [3.416, 4.283, 16.854], [3.348, 7.766, 17.029], [3.332, 11.201, 17.057], [3.374, 14.63, 17.014], [3.459, 18.149, 16.88], [5.582, 6.004, 16.875], [5.55, 9.495, 17.083], [5.539, 12.936, 16.981], [5.627, 16.362, 16.728], [5.672, 19.993, 16.759], [5.57, 4.214, 19.232], [5.57, 7.712, 19.232], [5.57, 11.211, 19.232], [5.57, 14.71, 19.232], [5.57, 18.208, 19.232], [3.37, 5.963, 19.232], [3.37, 9.462, 19.232], [3.37, 12.96, 19.232], [3.37, 16.459, 19.232], [3.37, 19.958, 19.232], [3.37, 4.214, 21.557], [3.37, 7.712, 21.557], [3.37, 11.211, 21.557], [3.37, 14.71, 21.557], [3.37, 18.208, 21.557], [5.57, 5.963, 21.557], [5.57, 9.462, 21.557], [5.57, 12.96, 21.557], [5.57, 16.459, 21.557], [5.57, 19.958, 21.557]]}, "work_of_adhesion_is_capped": "The calculated work to part is larger than the metal's own work of cohesion, so the work of adhesion is the latter. The work to part is the interface's, and a margin of under about 0.1 J/m² doesn't settle which would break first.", "run_times": ["search of a film's placings with PET-MAD (104 atoms): 60 s on 16 vCPUs (AMD EPYC).", "r²SCAN+rVV10 relaxation of a slab, 5 runs (40 to 104 atoms): 25 to 526 s each on 16 vCPUs (AMD EPYC, Intel Xeon)."]}